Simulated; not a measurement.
{"formula": "La2O3", "space_group": "Ia-3", "property": "lattice thermal conductivity", "of": {"temperature_K": 600}, "method": {"name": "the phonons' Boltzmann equation with three-phonon, four-phonon and isotope scattering, and wave-like tunnelling between branches, on forces from r²SCAN", "program": "The DFT code, phono3py 4.13 and FourPhonon 1.3, with our own scripts for the force constants", "known_error": "In our test of r²SCAN near 300 K on 7 crystals with such strongly damped phonons, it was typically a factor of 1.4 from the measured value, and mostly too low."}, "notes": ["The conductivity is a mean over directions, for the perfect lattice as it is at 0 K, whether or not that survives to this temperature.", "The force constants were fitted to the forces in 36 randomly displaced supercells, with Born charges found by perturbation theory with r²SCAN.", "The strongest bonds set the cubic forces' share, which says little of a loosely held atom.", "The carriers' medians are weighted by the heat that each mode carries, and that of the free path needn't be the product of the other two. These medians follow whichever modes still carry the heat, so more scattering can raise them.", "Branches are counted from the lowest at each wavevector.", "The phonons' mesh has 125 wavevectors, and a listed mode's share of the heat is that of all its equivalent wavevectors together. The modes nearest Γ also stand for the longer waves that the mesh misses, so their shares, and those of the lowest frequencies, depend on the mesh.", "Tunnelling between branches is in the conductivity, and is left out of the shares of the heat and of the medians. Tunnelling isn't calculated again for any figure in grains, with one isotope or without four-phonon scattering.", "The grains' walls are taken to scatter every phonon.", "Wavevectors q are in the reciprocal axes of the conventional cell.", "The remaining notes are on the crystal's structure and ground state.", "The gap in r²SCAN is typically 20 to 30% too narrow, by our tests."], "caution": "Some of these results are doubtful; see the notes after them.", "values": {"conductivity_W_per_m_K": 3.4, "isotopically_pure_conductivity_W_per_m_K": 3.4, "conductivity_in_100_nm_grains_W_per_m_K": 2.5, "lattice_thermal_diffusivity_mm2_per_s": 1.6, "isochoric_heat_capacity_MJ_per_m3_K": 2.17, "heat_carriers": {"median_free_path_nm": 44, "median_speed_km_per_s": 2.5, "median_lifetime_ps": 13, "percent_of_heat_capacity_that_carries_half_the_heat": 0.54}, "frequency_below_which_heat_is_carried_cm-1": {"50%": 42, "90%": 103}, "percent_of_heat_by_frequency_cm-1": {"0 to 40": 43, "40 to 60": 25, "60 to 80": 16, "80 to 100": 4, "100 to 120": 5, "120 to 140": 2, "over 140": 5}, "percent_of_heat_by_branch": {"1": 30, "2": 24, "3": 21, "4": 1, "5": 2, "6": 3, "7 to 120": 19}, "modes_that_carry_the_most_heat": [{"branch": 1, "at": "q = (1/5, 1/5, 0)", "equivalent_wavevectors": 12, "frequency_cm-1": 20, "speed_km_per_s": 2.4, "lifetime_ps": 70, "percent_of_heat": 14.2}, {"branch": 3, "at": "q = (1/5, 1/5, 0)", "equivalent_wavevectors": 12, "frequency_cm-1": 45, "speed_km_per_s": 5.2, "lifetime_ps": 14, "percent_of_heat": 14.2}, {"branch": 2, "at": "q = (1/5, 1/5, 0)", "equivalent_wavevectors": 12, "frequency_cm-1": 24, "speed_km_per_s": 2.9, "lifetime_ps": 33, "percent_of_heat": 10.4}, {"branch": 1, "at": "q = (2/5, 1/5, 1/5)", "equivalent_wavevectors": 24, "frequency_cm-1": 37, "speed_km_per_s": 2.6, "lifetime_ps": 18, "percent_of_heat": 6.7}, {"branch": 2, "at": "q = (2/5, 1/5, 1/5)", "equivalent_wavevectors": 24, "frequency_cm-1": 38, "speed_km_per_s": 2.5, "lifetime_ps": 16, "percent_of_heat": 5.2}, {"branch": 3, "at": "q = (2/5, 0, 0)", "equivalent_wavevectors": 6, "frequency_cm-1": 61, "speed_km_per_s": 5.0, "lifetime_ps": 11, "percent_of_heat": 4.5}, {"branch": 2, "at": "q = (2/5, 0, 0)", "equivalent_wavevectors": 6, "frequency_cm-1": 33, "speed_km_per_s": 2.8, "lifetime_ps": 19, "percent_of_heat": 2.2}, {"branch": 1, "at": "q = (2/5, 0, 0)", "equivalent_wavevectors": 6, "frequency_cm-1": 33, "speed_km_per_s": 2.8, "lifetime_ps": 19, "percent_of_heat": 2.2}], "heat_capacity_weighted_anharmonic_linewidth_percent_of_frequency": 5.2, "cubic_forces_at_classical_thermal_displacements_percent_of_harmonic": 21, "four_phonon_percent_of_heat_carrying_phonons_scattering": 5, "tunnelling_percent_of_conductivity": 22}, "structure": {"cell": {"a": 11.38}, "sites": [["La", "8a", 0, 0, 0], ["La", "24d", 0.2789, 0, 0.25], ["O", "48e", 0.102, 0.1392, 0.6285]], "relaxed_in": "r²SCAN", "starting_structure": "a calculated one from the Materials Project"}, "ground_state": {"method": "r²SCAN", "program": "dft", "energy_above_hull_meV_per_atom": 0, "magnetic_order": "none"}, "notes_on_the_results": {"notes": ["The conductivity would be 4% higher without four-phonon scattering, and 1% higher in the relaxation-time approximation.", "Our own correction for the longest sound waves, which phono3py's mesh samples poorly, gives 16% of the conductivity.", "At 600 K its phonons are strongly damped. Heat then also shifts their frequencies, which is left out, and can change the value by a third or more.", "A separate calculation of its harmonic spectrum, by frozen waves, found no imaginary mode at its own wavevectors."]}, "run_times": {"this_property": ["Drawing of randomly displaced supercells: 3 s on 4 vCPUs (AMD EPYC).", "r²SCAN single point, 40 runs: from 32 s (120 atoms, 2 k-points) to 4.8 min (200 atoms, 4 k-points) on 16 vCPUs, summing to 71 min.", "r²SCAN DFPT permittivity and Born charges with their ground state (40 atoms, 3×3×3 k-mesh): 2.2 min on 16 vCPUs (AMD EPYC).", "phono3py and FourPhonon, phonon Boltzmann transport with three-phonon scattering and randomly sampled four-phonon processes, after a fit of force constants to given forces (40 atoms, 125 three-phonon q-points): 3.2 min on 16 vCPUs (AMD EPYC).", "Together these used 20 vCPU-hours."]}}